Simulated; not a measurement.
{"formula": "HfZrFe2", "space_group": "P4/mmm", "property": "plasma frequency and Fermi velocity", "method": {"name": "r²SCAN", "program": "The DFT code and BoltzTraP2 26.3.1", "known_error": "In our tests on 28 metals, its plasma frequencies missed the measured ones by 13% in the median and were mostly too high, most of all in the magnets Fe and FeSn, at 1.7 and 2.6 times the measured."}, "notes": ["BoltzTraP2 interpolated the bands from 396 irreducible k-points. The sums over the Fermi surface are at 300 K, without spin–orbit coupling. The plasma frequency is Drude's, unscreened. All electrons are taken to have one mean free path λ, which isn't calculated. Correlations that make electrons heavier are left out.", "These are the figures of the magnetic order that is given, and can change much with that order.", "The remaining notes are on the crystal's structure and ground state.", "r²SCAN puts the magnetic metals Cr, Fe and Co too low in energy beside many of their compounds, so one that has been made can seem unstable, most of all where that element is among its competing phases.", "r²SCAN can give a metal moments that are too large, or that the real one lacks, and can choose the wrong order."], "values": {"plasma_frequency_eV": 3.94, "rms_fermi_velocity_1e5_m_per_s": 5.19, "resistivity_times_mean_free_path_1e-16_ohm_m2": 17.2, "lowest_plasma_frequency_eV": 3.37, "highest_plasma_frequency_eV": 4.19, "resistivity_times_mean_free_path_along_best_axis_1e-16_ohm_m2": 15.3, "resistivity_times_mean_free_path_along_worst_axis_1e-16_ohm_m2": 23.0}, "structure": {"cell": {"a": 4.49, "c": 3.128}, "sites": [["Hf", "1a", 0, 0, 0], ["Zr", "1c", 0.5, 0.5, 0], ["Fe", "2e", 0, 0.5, 0.5]], "relaxed_in": "r²SCAN", "starting_structure": "a calculated one from the Alexandria database"}, "ground_state": {"method": "r²SCAN", "program": "dft", "energy_above_hull_meV_per_atom": 117, "magnetic_order": "antiferromagnetic"}, "notes_on_the_results": {"notes": ["The plasma frequency is 4.19 eV in the ab plane and 3.37 along c, with a root mean square of 3.94. On their own k-mesh, these sums have 0.35 states per eV and atom at the Fermi level.", "The resistivity times λ is 15.3 × 10⁻¹⁶ Ω m² in the ab plane and 23.0 along c, with a harmonic mean of 17.2."]}, "run_times": {"this_property": ["r²SCAN single point with band energies, 5 runs (8 atoms, 720 k-points, spin-polarised): from 14 s (bands at 72 k-points) to 30 s (bands at 396 k-points) on 16 vCPUs (AMD EPYC), summing to 1.9 min.", "BoltzTraP2, band interpolation and Boltzmann transport, 3 runs (8 atoms, 18 bands): from 7 s (72 irreducible k-points) to 7 s (396 irreducible k-points) on 4 vCPUs (AMD EPYC), summing to 21 s.", "Together these used 33 vCPU-minutes."]}}